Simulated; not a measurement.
{"formula": "Co3SnB", "space_group": "Pm-3m", "property": "magnetic ground state among collinear orders", "method": {"name": "r²SCAN", "program": "dft", "known_error": "On metals of V to Ni other than oxides and halides in our tests, it told rightly whether a magnet has a net moment or is an antiferromagnet in 82 of 96, made strong magnets' net moments 14% too large on average, and gave moments to 13 of 22 that have no magnetic order. Its competing phases and elements may have used one too. Put on one zero, their energies agreed within 0.13 meV per atom in nine of ten, but about one magnetic run in fifty ended in another state."}, "notes": ["The moments are spins alone, and a site's is that within a sphere whose radius is about 0.4 of its atom's shortest bond.", "The values with spin–orbit coupling rest on a further run, with no atom moved and the spins started along c. All the others leave it out.", "Moments that are too large can reverse the polarisation's sign, as they do in iron.", "r²SCAN puts the magnetic metals Cr, Fe and Co too low in energy beside many of their compounds, so one that has been made can seem unstable, most of all where that element is among its competing phases. r²SCAN puts grey tin, the reference for Sn, about 0.1 eV per atom too far below white tin, the metal (against the real difference in Mehl et al., arXiv:2010.07168). So a metal's formation energy can be about 0.1 eV too high for each Sn atom, as our fit to measured intermetallics also finds, with a wide scatter. That changes its energy above the hull only where elemental Sn is a competing phase.", "In our tests r²SCAN made most magnetic metals' net moments too large, a few by over half. A weak moment can be several times too large, and even a large one may not be real."], "caution": "Some of these results are doubtful; see the notes after them.", "values": {"magnetic_order": "ferromagnetic", "kind_of_order_is_decided_in_this_method": true, "net_moment_μB_per_formula_unit": 2.82, "magnetisation_T": 0.57, "site_moments_μB": {"Co": 1.01, "B": -0.07}, "spin_polarisation_at_fermi_level_percent": -14, "with_spin_orbit": {"sizes_of_spin_moments_μB": {"Co": 0.98}, "net_spin_moment_μB_per_formula_unit": 2.73}, "without_it_on_the_same_k_points": {"sizes_of_spin_moments_μB": {"Co": 0.99}, "net_spin_moment_μB_per_formula_unit": 2.74}, "list_of_orders": [{"order": "parallel spins", "energy_meV_per_magnetic_atom": 0}, {"order": "spins opposed in half of the Co–Co pairs at 2.73 Å and all at 3.86 Å (0.8 μB on Co)", "energy_meV_per_magnetic_atom": 21}, {"order": "spins opposed in 1/4 of the Co–Co pairs at 2.73 Å and half at 3.86 Å", "energy_meV_per_magnetic_atom": 30}, {"order": "spins opposed in none of the Co–Co pairs at 2.73 Å and 1/3 at 3.86 Å (0.9 μB on only 2/3 of the Co)", "energy_meV_per_magnetic_atom": 48}]}, "structure": {"cell": {"a": 3.857}, "sites": [["Co", "3c", 0, 0.5, 0.5], ["Sn", "1a", 0, 0, 0], ["B", "1b", 0.5, 0.5, 0.5]], "relaxed_in": "r²SCAN", "starting_structure": "a calculated one from the Alexandria database"}, "ground_state": {"method": "r²SCAN", "program": "dft", "energy_above_hull_meV_per_atom": 136}, "notes_on_the_results": {"notes": ["By their coarse meshes of k-points, the list's energies can be several meV off.", "The polarisation is averaged over about 0.1 eV, and is negative since it favours the minority spin.", "This is the lowest state found from seven collinear starts. The list's distances and energies, per Co, are from rougher runs with fewer k-points, on the structure relaxed from parallel spins. With the two compared states relaxed and with the full k-points, the best other state lies 18.1 meV per Co higher. The list leaves out further states, from +70 up."]}}